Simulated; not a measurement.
{"fragment": "Cu(C2H4)", "formula": "CuC2H4", "face": "θ-CuAl₂(101)", "about": "Part of a network of reactions for the thermal atomic layer deposition of CuAl2 on itself. The slab was cut from the crystal at rev-vdW-DF2's lattice (a = 6.044, c = 4.870 Å), and is 6.3 Å thick, with its lowest 42% of atoms held and Al and Cu outermost. In rev-vdW-DF2 its surface energy is 20% above that of the lowest face that was tried, (001), at chemical potentials midway between those of the film's equilibria with its two neighbouring solids. In rev-vdW-DF2's tests of this slab with Cl, CO and an adatom, a finer k-mesh than the energies' moved an energy of adsorption by up to 0.03 eV (2.5%), a wider cell (where the site was the same) by 0.01 eV (1.1%), and more held layers by 0.11 eV (10.4%), where the percentages are of those energies' mean size. By rev-vdW-DF2's static energies this ending would take up more Al even at the film's Al-poor limit, so a lone fragment here binds to a face that would probably be partly covered. The film is taken to be this form of the crystal, though it may grow in another, or be amorphous.", "method": "Plane-wave PAW DFT. rev-vdW-DF2 made the structures and vibrations, from starts that learned potentials proposed, and r²SCAN+rVV10, optB88-vdW and RPBE are single points on those structures. optB88-vdW is close kin to rev-vdW-DF2, so their agreement shows little, and RPBE has no dispersion, so it binds large fragments too weakly. A star marks what is adsorbed. Each fragment is alone in its cell on a clean face, where a film that grows is crowded and rough. Energies are electronic, with no zero-point energy unless they say so. The slab is Al48Cu24, with its lowest 30 atoms held, in a cell of 1.41 nm² by 22.5 Å, with a dipole correction. Its k-mesh is 2×2 shifted for structures and 3×3 shifted for energies, which are extrapolated from a Gaussian smearing of 0.2 eV. Each energy had a search for lower electronic states. rev-vdW-DF2's also tested for a magnet, and the other methods have spin only where it found one. Free molecules and solids were relaxed in rev-vdW-DF2 too, in cells and meshes of their own, and each method has one cutoff for them and the slab. Atoms count as bonded within 1.22 times the sum of their covalent radii plus 0.1 Å, and hollows of different stacking aren't told apart. Wavenumbers are with the slab held still, so by the reduced mass the stretch of a bond to one of its atoms is too low, by up to about half where that atom is much the lighter.", "search": "The learned potential PET-MAD relaxed 112 starts, which were made by docking it at random sites. It then tried 64 changes to the lowest. Another learned potential relaxed 144 more starts. DFT relaxed 5 of the proposed structures.", "known_errors": ["Against 9 binding energies of H, O and small molecules on Ru, Rh and Ir, derived from measurements, the mean absolute error was 0.33 eV (29% of the mean size) in rev-vdW-DF2, 0.49 (43%) in r²SCAN+rVV10, 0.33 (29%) in optB88-vdW and 0.29 (25%) in RPBE. In rev-vdW-DF2, all of them were too strong. RPBE's error is mostly that of NH₃ and two alkanes, which it binds too weakly or not at all. In rev-vdW-DF2, 7 differences between them of over 0.2 eV (0.61 on average) were 25% off, and 100% had the right sign. So rev-vdW-DF2 missed our pass mark (0.2 eV and 25%, with differences under 50% off and 85% right in sign). Trends between faces are barely tested. No measured case had a halogen, a precursor or a large ligand, or was on Mo or a compound.", "In all 26 whole reactions that were checked against tabulated enthalpies (of metal halides, carbonyls and RuO₄), all four methods put the way from the gaseous precursor to the film too far uphill, by a mean 1.6 to 1.9 eV a molecule (47% to 57% of the mean size). Their spread doesn't show this error, and how it's shared among the steps is unknown.", "A random 75 early fragments were searched again, about three times as hard and from another seed. In rev-vdW-DF2 that found a state over 0.1 eV lower (3% of a mean formation energy) in 6 of them, by at most 0.8 eV. The larger ones among them had had about 50 to 65 starts on PET-MAD, where later ones have 112."], "first_starts_that_became_something_else_on_PET-MAD": {"Cu* + C2H4*": 1}, "formation_energy_eV": {"reaction": "Cu(solid) + 2 CH4(g) → Cu(C2H4)* + 2 H2(g)", "rev-vdW-DF2": 1.79, "r²SCAN+rVV10": 1.88, "optB88-vdW": 1.79, "RPBE": 2.22, "range": "0.43 eV, 22% of their mean size (0.09 eV without RPBE)", "signs": "agree"}, "in_rev-vdW-DF2": {"bonded": "Cu to 5 Al and 1 Cu", "bonds_to_the_slab_Å": {"Cu1–Al(s)": [2.47, 2.61, 2.66, 2.67, 2.8], "Cu1–Cu(s)": [2.57]}, "own_bonds_Å": {"Cu1–C2": 2.19, "C2–H3": 1.09, "C2–H4": 1.09, "Cu1–C5": 2.18, "C2–C5": 1.37, "C5–H6": 1.09, "C5–H7": 1.09}, "bader_charge_e": -0.62, "bader_charges_e": {"Cu1": -0.6, "C2": -0.11, "H3": 0.05, "H4": 0.05, "C5": -0.11, "H6": 0.05, "H7": 0.05}, "work_function_eV": {"clean": 4.6, "with_it": 4.23}, "d_band_centre_of_the_bonded_atoms_when_clean_eV": -3.3, "largest_move_of_a_slab_atom_Å": 0.13, "wavenumbers_cm-1": "59 72 91 94 113 130 245 322 500 797 906 911 955 1189 1268 1418 1527 3042 3045 3121 3142", "poses_and_their_eV_above_it_on_the_structures_mesh": [["Cu to 5 Al and 1 Cu", 0.0], ["Cu to 5 Al and 1 Cu; C to 1 Al; C to 1 Al and 1 Cu", 0.1], ["Cu to 5 Al and 1 Cu; C to 1 Al", 0.42], ["Cu to 4 Al and 1 Cu; C to 1 Al; C to 1 Cu", 0.45]], "structure_Å": "Cu1 0.00 0.00 0.47; C2 -0.61 0.20 2.56; H3 -1.60 -0.25 2.64; H4 -0.55 1.28 2.73; C5 0.52 -0.58 2.51; H6 1.51 -0.14 2.64; H7 0.46 -1.67 2.52; Al(s) 0.41 0.26 -1.95; Al(s) -1.61 1.74 -0.63; Al(s) 1.41 -2.14 -0.67; Cu(s) 2.45 0.17 -0.29; Al(s) 1.16 2.34 -0.03; Al(s) -2.02 -1.67 -0.07"}, "run_times": ["a search for a fragment's poses with the learned potential PET-MAD (79 atoms): 395 s on 16 vCPUs (Intel Xeon).", "relaxations with a learned potential, and not DFT (79 atoms): 20 s on one shared H100.", "rev-vdW-DF2 relaxation of a slab, 6 runs (72 to 79 atoms): 53 to 375 s each on 16 vCPUs (AMD EPYC, Intel Xeon).", "rev-vdW-DF2 single point on a slab, with a search for lower electronic states, 4 runs (72 to 79 atoms): 18 to 699 s each on 16 vCPUs (AMD EPYC, Intel Xeon).", "r²SCAN+rVV10 single point on a slab, with a search for lower electronic states, 2 runs (72 to 79 atoms): 152 to 161 s each on 16 vCPUs (AMD EPYC, Intel Xeon).", "optB88-vdW single point on a slab, with a search for lower electronic states, 2 runs (72 to 79 atoms): 28 to 48 s each on 16 vCPUs (AMD EPYC, Intel Xeon).", "RPBE single point on a slab, with a search for lower electronic states, 2 runs (72 to 79 atoms): 21 to 46 s each on 16 vCPUs (AMD EPYC, Intel Xeon).", "rev-vdW-DF2 force constants of an adsorbate by finite differences in the DFT code, 2 runs (79 atoms): 489 to 1,007 s each on 16 vCPUs (AMD EPYC, Intel Xeon)."]}